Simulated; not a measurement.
{"formula": "AgIn12Sn6", "space_group": "R-3", "property": "relaxed structure and formation energy", "method": {"name": "r²SCAN", "program": "dft", "known_error": "On alloys and other crystals with few anions or none in our tests, it missed measured formation enthalpies by 0.05 eV per atom and volumes by 1.5% on average. Its competing phases and elements may have used any of our builds. Put on one zero, their energies agreed within 0.13 meV per atom in nine of ten, but about one magnetic run in fifty ended in another state."}, "notes": ["DFT took every step of the relaxation. No distortion of lower symmetry was looked for, except any that an order of spins or orbitals brings, so the crystal may be unstable against one.", "The values with spin–orbit coupling rest on a further run, with no atom moved. All the others leave it out.", "The hull is built from a list of measured and predicted phases of these elements, in the same method. Most of those were relaxed by a learned potential and then loosely by DFT, which in a few left the potential's cell as it was.", "In our tests the cohesive energies of 22 transition metals missed by 0.4 eV per atom on average, and a compound carries its elements' errors in proportion.", "The states at the Fermi level are averaged over about 0.1 eV.", "A label such as In1 counts that element's sites, in the structure's order.", "The formation energy is relative to fcc Ag, tetragonal In and grey Sn.", "Our list of phases has no other structure of this formula, so none was compared.", "r²SCAN puts grey tin, the reference for Sn, about 0.1 eV per atom too far below white tin, the metal (against the real difference in Mehl et al., arXiv:2010.07168). So a metal's formation energy can be about 0.1 eV too high for each Sn atom, as our fit to measured intermetallics also finds, with a wide scatter. That changes its energy above the hull only where elemental Sn is a competing phase."], "caution": "Some of these results are doubtful; see the notes after them.", "values": {"formation_energy_eV_per_atom": 0.09, "energy_above_hull_meV_per_atom": 100, "cohesive_energy_eV_per_atom": 2.61, "band_gap_eV": 0.0, "states_at_fermi_level_per_eV_per_atom": 0.43, "unenhanced_sommerfeld_coefficient_mJ_per_K2_per_mol_of_atoms": 1.01, "density_g_per_cm3": 7.27, "volume_Å3_per_atom": 26.42, "magnetic_order": "none", "formation_energy_with_spin_orbit_eV_per_atom": 0.092, "band_gap_with_spin_orbit_eV": 0.0, "states_at_fermi_level_with_spin_orbit_per_eV_per_atom": 0.43, "dimensions_of_bonding": 3, "is_polar": false, "nearest_neighbours_Å": {"Ag–Sn": 3.16, "In–Sn": 3.16}, "neighbours": {"Ag": "6 Sn at 3.16 Å and 6 In at 3.26 Å [cuboctahedron]", "In1": "4 Sn at 3.17 to 3.40 Å and 7 In at 3.26 to 3.59 Å", "In2": "3 Sn (1 at 3.16, 1 at 3.20 and 1 at 3.44 Å), 7 In at 3.26 to 3.42 Å and 1 Ag at 3.26 Å", "Sn": "7 In at 3.16 to 3.44 Å, 1 Ag at 3.16 Å and 2 Sn at 3.25 Å"}, "lowest_mixture_of_other_formulas": [{"formula": "In", "share_of_atoms": 0.526}, {"formula": "Sn", "share_of_atoms": 0.316}, {"formula": "AgIn2", "space_group": "Fm-3m", "share_of_atoms": 0.158, "formation_energy_eV_per_atom": -0.066, "structure_is_by_analogy": true}], "energy_above_that_mixture_meV_per_atom": 100}, "structure": {"cell": {"a": 14.368, "c": 8.422}, "sites": [["Ag", "3a", 0, 0, 0], ["In", "18f", 0.0247, 0.27, 0.3679], ["In", "18f", 0.074, 0.5697, 0.6541], ["Sn", "18f", 0.005, 0.1329, 0.6976]], "relaxed_in": "r²SCAN", "before_relaxation": {"source": "a calculated one from the Alexandria database", "space_group": "R-3", "cell": {"a": 14.738, "c": 8.126}, "sites": [["Ag", "3a", 0, 0, 0], ["In", "18f", 0.0328, 0.2801, 0.3379], ["In", "18f", 0.0747, 0.5636, 0.6662], ["Sn", "18f", 0.0161, 0.1368, 0.6725]]}}, "notes_on_the_results": {"notes": ["Started from a learned potential's guess instead, DFT relaxes the crystal into another form, which isn't clearly lower.", "The AgIn₂ in the mixture lies 19 meV per atom below a measured form, which is in space group I4/mcm (COD 1509415).", "No moments survive from a start with parallel spins."]}, "run_times": {"relaxation_and_ground_state": ["The learned potential PET-MAD, first guess at the structure, which DFT may not use (19 atoms): 16 s on 4 vCPUs (AMD EPYC).", "r²SCAN single point, 2 runs (19 atoms, 3×3×3 k-mesh, spin-polarised): 33 to 48 s each on 4 vCPUs (Intel Xeon).", "r²SCAN single point, 12 runs: from 5 s (19 atoms, 80 k-points, light settings) to 43 s (19 atoms, 80 k-points, spin-polarised, light settings) on 16 vCPUs, summing to 3.1 min.", "r²SCAN relaxation, 5 runs (19 atoms): from 24 s (32 k-points, 13 steps) to 67 s (6×6×6 k-mesh, 6 steps) on 16 vCPUs, summing to 3.4 min.", "r²SCAN single point with band energies (19 atoms, 112 k-points, bands at 90 k-points): 19 s on 16 vCPUs (AMD EPYC).", "r²SCAN single point with density of states (19 atoms, 54 k-points, 432-point k-mesh for the density of states): 16 s on 16 vCPUs (AMD EPYC).", "r²SCAN+SOC single point with density of states (19 atoms, 54 k-points, 432-point k-mesh for the density of states): 40 s on 16 vCPUs (AMD EPYC).", "Together these used 2.2 vCPU-hours."]}}